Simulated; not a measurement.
{"formula": "La3Ni4P4", "space_group": "Immm", "property": "electric field gradients and quadrupole couplings", "method": {"name": "r²SCAN", "program": "our DFT code", "known_error": "In our tests on 74 crystals, 83 quadrupole couplings of various elements lay typically 10% from the measured ones, and within 25% four times in five, though small ones can be far off."}, "notes": ["The gradients are for atoms at rest. Vzz is the tensor's principal value of largest size. A coupling is the size of eQVzz/h, for the isotope's tabulated quadrupole moment Q (Stone, IAEA, INDC(NDS)-0833, 2021). A site's number counts its element's sites in the structure's order."], "caution": "Some of these results are doubtful; see the notes after them.", "values": {"sites": {"La1": {"Vzz_1e21_V_per_m2": -5.48, "asymmetry": 0.28, "Vzz_axis": "along b", "isotope": "139La", "quadrupole_coupling_size_MHz": 27.3, "highest_NQR_line_MHz": 5.8}, "La2": {"Vzz_1e21_V_per_m2": -3.04, "asymmetry": 0.12, "Vzz_axis": "along b", "isotope": "139La", "quadrupole_coupling_size_MHz": 15.2, "highest_NQR_line_MHz": 3.24}, "Ni1": {"Vzz_1e21_V_per_m2": 1.45, "asymmetry": 0.13, "isotope": "61Ni", "quadrupole_coupling_size_MHz": 5.68, "highest_NQR_line_MHz": 2.85}, "Ni2": {"Vzz_1e21_V_per_m2": 4.35, "asymmetry": 0.29, "isotope": "61Ni", "quadrupole_coupling_size_MHz": 17.0, "highest_NQR_line_MHz": 8.64}, "P1": {"Vzz_1e21_V_per_m2": 8.68, "asymmetry": 0.13}, "P2": {"Vzz_1e21_V_per_m2": 0.9, "asymmetry": 0.39}}}, "structure": {"cell": {"a": 3.988, "b": 4.126, "c": 23.135}, "sites": [["La", "2a", 0, 0, 0], ["La", "4j", 0.5, 0, 0.1511], ["Ni", "4i", 0, 0, 0.2492], ["Ni", "4j", 0.5, 0, 0.4033], ["P", "4i", 0, 0, 0.4473], ["P", "4j", 0.5, 0, 0.3024]], "relaxed_in": "r²SCAN", "starting_structure": "a calculated one from the Alexandria database"}, "ground_state": {"method": "r²SCAN", "program": "our DFT code", "energy_above_hull_meV_per_atom": 35, "magnetic_order": "none"}, "notes_on_the_results": {"notes": ["The gradient at Ni1 and Ni2 is less sure than the known error says. In our repeats of gradients over 0.3 × 10²¹ V/m² that passed our other checks, our DFT code's and VASP's sizes differed by over a quarter at 17 of 48 sites of Ni and 12 of 44 of Ir, against 4% of all others.", "At Ni1, Ni2, P1 and P2, a coarser mesh of k-points may change the gradient by up to a quarter, or by 0.04 × 10²¹ V/m² where it is small."]}, "run_times": {"this_property": ["Our DFT code, r²SCAN single point with electric field gradients, 2 runs (11 atoms): 13 s (560 k-points) and 22 s (1,024 k-points) on 16 vCPUs (AMD EPYC)."]}}